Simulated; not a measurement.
{"formula": "KAl2(PO4)2(OH)·4H2O", "space_group": "Pba2", "property": "effective masses", "method": {"name": "r²SCAN+rVV10 without spin–orbit coupling or phonons, as the bare bands' conductivity masses, averaged over each edge's carriers at 300 K", "program": "The DFT code and BoltzTraP2 26.3.1", "known_error": "We have no test on bands as narrow as its holes', whose masses depend strongly on the functional, and whose real carriers often hop as small polarons, while in our tests the electrons' masses of 12 semiconductors were 8% off HSE06's."}, "notes": ["The layers lie in the ab plane.", "A carrier's mass is the harmonic mean over directions.", "The distance to the next band is the least at one k-point, among the states within 0.1 eV of the edge.", "A density-of-states mass gives the effective density of states at 300 K, and can lie under the conductivity mass where a band isn't parabolic.", "The remaining notes are on the crystal's structure and ground state.", "The gap in r²SCAN+rVV10 is typically 20 to 30% too narrow, by our tests."], "structure": {"cell": {"a": 9.239, "b": 9.784, "c": 5.455}, "sites": [["K", "2a", 0, 0, -0.0121], ["Al", "4c", 0.143, 0.3916, 0.0412], ["H", "2b", 0, 0.5, 0.3631], ["H", "4c", 0.0153, 0.7354, 0.3512], ["H", "4c", 0.1501, 0.2217, 0.3891], ["H", "4c", 0.2091, 0.8759, 0.4342], ["H", "4c", 0.2381, 0.5325, 0.4114], ["P", "4c", 0.1466, 0.6744, 0.7867], ["O", "2b", 0, 0.5, 0.1868], ["O", "4c", 0.0195, 0.3294, 0.8025], ["O", "4c", 0.0753, 0.2425, 0.2644], ["O", "4c", 0.1854, 0.7045, 0.5169], ["O", "4c", 0.2141, 0.5361, 0.8564], ["O", "4c", 0.202, 0.7867, 0.9573], ["O", "4c", 0.2288, 0.9519, 0.3199]], "relaxed_in": "r²SCAN+rVV10", "starting_structure": "a calculated one from the Materials Project"}, "values": {"electron_mass_mₑ": 0.55, "electron_masses_by_direction_mₑ": {"along c": 0.54, "along b": 0.54, "along a": 0.56}, "electron_mass_within_layers_mₑ": 0.55, "electron_density_of_states_mass_mₑ": 0.54, "effective_density_of_conduction_states_at_300_K_per_cm3": 1e+19, "conduction_bottom_at": "Γ", "distance_to_the_next_conduction_band_eV": 1.22, "hole_mass_mₑ": 18, "hole_masses_by_direction_mₑ": {"along c": 17, "along a": 18, "along b": 19}, "hole_mass_within_layers_mₑ": 19, "hole_density_of_states_mass_mₑ": 12, "effective_density_of_valence_states_at_300_K_per_cm3": 1.1e+21, "valence_top_at": "Γ", "distance_to_the_next_valence_band_eV": 0.0}, "ground_state": {"method": "r²SCAN+rVV10", "program": "dft", "energy_above_hull_meV_per_atom": 0, "magnetic_order": "none"}, "run_times": {"this_property": ["r²SCAN+rVV10 single point with band energies, 5 runs (54 atoms, 24 k-points): from 31 s (bands at 28 k-points) to 1.8 min (bands at 320 k-points) on 16 vCPUs (AMD EPYC), summing to 6.2 min.", "BoltzTraP2, band interpolation and Boltzmann transport (54 atoms, 9 bands, 330 irreducible k-points): 5 s on 4 vCPUs (AMD EPYC).", "Together these used 1.7 vCPU-hours."]}}